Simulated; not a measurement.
{"formula": "CsNa2TaO4", "space_group": "I-42m", "property": "refractive index and optical absorption", "method": {"name": "r²SCAN by independent particles, moved to HSE06's gap, without excitons, local fields, phonons or spin–orbit coupling", "program": "dft", "known_error": "In our tests on 54 crystals with direct gaps over 1.2 eV, it missed the refractive index measured below the gap by 3% on average, while Abbe numbers were about a quarter too high, and absorption near the edge was often only half the measured."}, "notes": ["The onsets share the error of HSE06's gap. In our tests on 35 oxides of early transition metals to which it gave over 4 eV, HSE06's gap was always wider than the measured one, mostly an edge of absorption, by 1.0 eV on average.", "The remaining notes are on the crystal's structure and ground state.", "In a wide-gap oxide of Ti, V, Nb, Ta, Mo or W, the gap in r²SCAN is typically 0 to 15% below the measured edge of absorption, by our tests."], "caution": "Some of these results are doubtful; see the notes after them.", "structure": {"cell": {"a": 6.009, "c": 7.949}, "sites": [["Cs", "2a", 0, 0, 0], ["Na", "4d", 0, 0.5, 0.25], ["Ta", "2b", 0, 0, 0.5], ["O", "8i", 0.177, 0.177, 0.3626]], "relaxed_in": "r²SCAN", "starting_structure": "a calculated one from the Alexandria database"}, "values": {"refractive_index_at_long_wavelengths": 1.7, "electronic_permittivity": 2.9, "refractive_index_at_589_nm": 1.73, "refractive_index_at_589_nm_by_polarisation": {"across c": 1.72, "along c": 1.73}, "birefringence_at_long_wavelengths": 0.011, "birefringence_at_589_nm": 0.012, "abbe_number": 45, "onset_of_direct_absorption_at_1_per_μm_eV": 6.12, "onset_above_band_gap_eV": 0.8, "onset_of_direct_absorption_at_10_per_μm_eV": 7.19, "direct_absorption_at_589_nm_per_μm": 0, "efficiency_of_an_ideal_solar_cell_0.5_μm_thick_by_direct_absorption_percent": 0.0}, "ground_state": {"method": "r²SCAN", "program": "dft", "energy_above_hull_meV_per_atom": 59, "magnetic_order": "none"}, "notes_on_the_results": {"notes": ["Every transition is moved up by 0.94 eV, which makes the least direct gap 5.33 eV, as in HSE06. That is also its band gap, to within 0.02 eV.", "The transition across r²SCAN's least direct gap, at Γ, is weak: its Kane energy 2|p|²/m is 0.04 eV, as a mean over polarisations (0.06 across c and 0.00 along c). That is summed over the 2 transitions within about 0.03 eV of the lowest. The first transition at that point whose mean Kane energy is 1 eV or more lies 2.00 eV higher.", "Direct absorption that is under 1 per μm, but can still matter in a thick piece, begins at the least direct gap of 5.33 eV.", "Some polarisation reaches 1 per μm at 5.99 eV, and at 6.26 eV all of them do, a spread of 0.27 eV. By axis, it is first reached at 6.26 eV across c and 5.99 eV along c.", "Up to 12 eV, the mean ε₂, smoothed by 0.1 eV, has peaks of 5.7 at 8.1 eV and 4.6 at 9.8 eV.", "Spin–orbit coupling, which is left out, narrows the least direct gap by 0.06 eV, and may move the onsets by as much."]}, "run_times": {"this_property": ["HSE06 single point with band energies (8 atoms, 45 k-points, bands at 4 k-points): 11 s on 16 vCPUs (Intel Xeon).", "r²SCAN single point with independent-particle optics (8 atoms, 5×5×5 k-mesh, 67 bands, k·p interpolation between the k-points): 40 s on 4 vCPUs (Intel Xeon).", "r²SCAN single point with independent-particle optics (8 atoms, 5×5×5 k-mesh, 1 k-point for the optics, 22 empty bands): 7 s on 4 vCPUs (Intel Xeon).", "Together these used 6.1 vCPU-minutes."]}}